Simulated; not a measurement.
{"formula": "Bi2(SeO3)2(SeO4)", "space_group": "C2/c", "property": "point defect", "of": {"defect": "C on O's site", "site": ["O", "8f", 0.0196, 0.2282, 0.9318]}, "method": {"name": "r²SCAN supercell at one k-point, searched from several starting structures in PBEsol, relaxed in VASP, given its energies by single points in our DFT code, corrected for its size, and set against HSE06's band edges", "program": "VASP 6.6.1 for the supercells' structures, with our DFT code for their energies, our DFT code for the band edges and the permittivity, and pydefect 0.10.1 for the correction", "known_error": "Twenty-four acceptors' levels were 0.26 eV from measured ones on average, and mostly too deep; formation energies were 0.5 eV off for Schottky and Frenkel pairs, nearly all in halides, and a like calculation of neutral oxygen vacancies was 0.8 eV off. All those tests but the oxygen vacancies' had VASP's energies for the supercells, and not our DFT code's. The cells weren't relaxed again in our DFT code, which would usually change the energies only slightly."}, "notes": ["Only the nearest neighbours are listed, so longer bonds may be left out. In such a compound of Bi, HSE06's gap may be too wide as well as too narrow, and the levels' depths err with it. The edges' error also passes into the formation energies of charged states, and of those with a shallow or localised carrier.", "The remaining notes are on the crystal's structure and ground state.", "With spin–orbit coupling a gap in r²SCAN is usually too narrow, so it needn't be nearer the real one than the gap without."], "caution": "Some of these results are doubtful; see the notes after them.", "values": {"host_band_gap_eV": 4.99, "stable_charges": [2, 0], "further_charges_may_be_stable": true, "transition_levels": [{"charges": "+2/0", "above_valence_band_eV": 2.59, "below_conduction_band_eV": 2.4}], "formation_energy_with_fermi_level_at_valence_band_top_eV": {"+2": null, "+1": 4.04, "0": 6.36}, "formation_energy_with_fermi_level_in_mid_gap_eV": 6.17, "growth_for_these_energies": {"chemical_potentials_from_elements_at_0_K_eV": {"C": -3.27, "O": -0.41}, "in_equilibrium_with": ["solid Bi₂(SeO₃)₃ from the Materials Project", "solid CO₂ from the Materials Project"]}}, "structure": {"cell": {"a": 15.994, "b": 7.568, "c": 8.089, "beta": 112.99}, "sites": [["Bi", "8f", 0.18, 0.1536, 0.1505], ["Se", "4e", 0, 0.8911, 0.25], ["Se", "8f", 0.1261, 0.4271, 0.4675], ["O", "8f", 0.0196, 0.2282, 0.9318], ["O", "8f", 0.0927, 0.0121, 0.305], ["O", "8f", 0.1294, 0.3747, 0.2654], ["O", "8f", 0.1914, 0.2711, 0.6112], ["O", "8f", 0.2053, 0.3995, 0.0185]], "relaxed_in": "r²SCAN", "starting_structure": "a measured one from the Crystallography Open Database"}, "ground_state": {"method": "r²SCAN", "program": "our DFT code", "energy_above_hull_meV_per_atom": 0, "magnetic_order": "none"}, "notes_on_the_results": {"notes": ["Charges from +2 to −2 were calculated, in a supercell of 90 atoms whose images lie 9.7 Å apart. There, at one mean-value k-point, away from Γ, VASP relaxed 16 defect structures with PBEsol, and then, with r²SCAN, the best at each charge that the defect held. A relaxation stops, often at its first step in the second functional, once it is predicted to gain under 4 meV more in the first or 8 meV in the second, and that gain is counted. One that runs out of steps may have up to 50 meV left. The size correction (after Kumagai and Oba) uses a static permittivity of 12 to 22 by axis. Of three sites it is on the one that is lowest at a charge of −2, by 0.22 and 0.48 eV in PBEsol. Its other charges were started only there, and on another site its levels may differ. Of the five sites that O has, only three were calculated.", "Aligned by the mean electrostatic potential, HSE06's valence-band top lies 0.58 eV below r²SCAN's, and its conduction-band bottom 0.38 eV above r²SCAN's, whose gap is 4.03 eV with the supercell's settings. These values leave out spin–orbit coupling, which narrows the ground state's gap by 0.41 eV. Unless it is said below, a deep level stays put while those edges move, so its depth changes by that edge's shift.", "The formation energies and levels are from single points in our DFT code with r²SCAN, at the same k-point, on the structures that VASP relaxed: the perfect cell's and the defect's at charges of +2, +1, 0, −1 and −2. The elements' energies are our DFT code's too, as the chemical potentials are. The structures, the spins, the orbitals that decide which states count and the relaxation that follows a capture are VASP's. So are r²SCAN's own gap and band edges above.", "The level (+2/0) takes more than one electron at once (negative U), and there the charge +1 lies 0.27 eV higher.", "At a charge of −2, it has 1 O at 1.23 Å, where O had 1 Se at 1.65 Å, and lies 1.7 Å off the site, and one Se atom has moved 1.3 Å off its site. At a charge of 0, it has 1 O at 1.18 Å, where O had 1 Se at 1.65 Å, and lies 1.7 Å off the site, and one Se atom has moved 1.2 Å off its site. At a charge of +2, it has 1 O at 1.14 Å, where O had 1 Se at 1.65 Å, and lies 1.7 Å off the site, and one Se atom has moved 1.1 Å away from the defect's site.", "By these energies the crystal can't form from O₂ at 1000 K and 1 bar (−1.10 eV for O), so the growth that needs the least of that gas is taken, whether or not it is the best.", "At a charge of −2, but for the move of the conduction-band bottom to HSE06's, electrons are bound hardly more deeply than in the perfect crystal, if at all, and may lie on the host. So that charge isn't counted. Whether a charge more negative than 0 is stable isn't known, since that turns on an energy that this method can't give.", "These numbers aren't settled, and are only for information. With the Fermi level at the valence-band top, the formation energy came out at 9.81 eV at a charge of −1 and 12.39 eV at −2. Counted from the valence-band top, the runs put the level (0/−2) at 3.01 eV.", "With two or more holes, this defect may have a lower structure than the search found, since the atoms around it can then bond or move in more ways than were tried. So the values that this is likeliest to change aren't given, and the others are for the structures that were found.", "The remaining notes are on the crystal's structure and ground state.", "The ground state's band edges weren't searched for again with spin–orbit coupling, so its gap with that may be too wide.", "Without spin–orbit coupling, a wide gap in r²SCAN of an oxide of Bi is typically within about 10% of the measured edge of absorption."]}, "run_times": {"this_property": ["Our DFT code, r²SCAN single point, 7 runs: from 13 s (30 atoms, 3×3×3 k-mesh) to 96 s (90 atoms, 1 k-point, spin-polarised, charged cell) on 4 vCPUs, summing to 9.1 min.", "Our DFT code, HSE06 single point with band energies (30 atoms, 16 k-points, bands at 3 k-points): 1.7 min on 16 vCPUs (AMD EPYC).", "Our DFT code, r²SCAN single point with band energies (30 atoms, 48 k-points, bands at 4 k-points): 16 s on 4 vCPUs (AMD EPYC 9R45).", "Our DFT code, r²SCAN DFPT Γ-point phonons, permittivity and Born charges with their ground state (30 atoms, 3×3×3 k-mesh, 3×3×3 k-mesh for the density and further k-points of its own for the field's response): 75 s on 16 vCPUs (AMD EPYC).", "pydefect, finite-size charge corrections, 20 runs: 2 to 4 s each on 4 vCPUs, summing to 56 s.", "Its runs, timed or not, include those on the perfect crystal, and any on an element, but not those behind its hull of competing phases."]}}